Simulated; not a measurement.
{"series": "Al(CH3)3I*, on the clean faces of conductors", "what_changes": "the face", "about": "These values are gathered from the members' own records, and the series may have further members that aren't given here. A pair of members is compared in the methods that have both. The methods disagree on it if two put it in opposite orders, each by more than any stated margin, and it's otherwise too close to tell if one is within that margin. Signs are counted likewise. A percentage is null where the mean size is within the margin. Agreement between methods doesn't show that they're right.", "quantities": [{"quantity": "the energy of Al(solid) + 3 CH4(g) + HI(g) → Al(CH3)3I* + 2 H2(g), in eV", "methods_and_checks": ["Plane-wave PAW DFT. rev-vdW-DF2 made the structures and vibrations, from starts that learned potentials proposed, and r²SCAN+rVV10, optB88-vdW and RPBE are single points on those structures. optB88-vdW is close kin to rev-vdW-DF2, so their agreement shows little, and RPBE has no dispersion, so it binds large fragments too weakly. A star marks what is adsorbed. Each fragment is alone in its cell on a clean face, where a film that grows is crowded and rough. Energies are electronic, with no zero-point energy unless they say so. Against 9 binding energies of H, O and small molecules on Ru, Rh and Ir, derived from measurements, the mean absolute error was 0.33 eV (29% of the mean size) in rev-vdW-DF2, 0.49 (43%) in r²SCAN+rVV10, 0.33 (29%) in optB88-vdW and 0.29 (25%) in RPBE. In rev-vdW-DF2, all of them were too strong. RPBE's error is mostly that of NH₃ and two alkanes, which it binds too weakly or not at all. In rev-vdW-DF2, 7 differences between them of over 0.2 eV (0.61 on average) were 25% off, and 100% had the right sign. So rev-vdW-DF2 missed our pass mark (0.2 eV and 25%, with differences under 50% off and 85% right in sign). Trends between faces are barely tested. No measured case had a halogen, a precursor or a large ligand, or was on Mo or a compound. In all 26 whole reactions that were checked against tabulated enthalpies (of metal halides, carbonyls and RuO₄), all four methods put the way from the gaseous precursor to the film too far uphill, by a mean 1.6 to 1.9 eV a molecule (47% to 57% of the mean size). Their spread doesn't show this error, and how it's shared among the steps is unknown."], "members": [{"member": "Al₃Sc(111)", "rev-vdW-DF2": -0.62, "r²SCAN+rVV10": -0.56, "optB88-vdW": -0.94, "RPBE": 0.65}, {"member": "Al₃Ta(110)", "rev-vdW-DF2": -0.43, "r²SCAN+rVV10": -0.36, "optB88-vdW": -0.77, "RPBE": 0.65}, {"member": "Al₃Ti(110)", "rev-vdW-DF2": -0.14, "r²SCAN+rVV10": -0.07, "optB88-vdW": -0.48, "RPBE": 0.92}, {"member": "Cu(111)", "rev-vdW-DF2": -0.22, "r²SCAN+rVV10": -0.52, "optB88-vdW": -0.55, "RPBE": 1.16}, {"member": "D0₂₃-ZrAl₃(110)", "rev-vdW-DF2": -0.51, "r²SCAN+rVV10": -0.45, "optB88-vdW": -0.83, "RPBE": 0.54}, {"member": "Mo(110)", "note": "It has a pose 1.26 eV lower in rev-vdW-DF2 that counts as broken, though its Al–C distance is only 2.77 Å, so its energy depends on where a bond is taken to end. In DFT 1 of its 6 starts didn't stay whole, and the lowest of those became Al(CH3)2I* + CH3*, so this minimum may be a high and short-lived one, whose energy is no guide to how strongly the face binds it.", "rev-vdW-DF2": -1.26, "r²SCAN+rVV10": -1.48, "optB88-vdW": -1.49, "RPBE": 0.42}, {"member": "Mo(111)", "rev-vdW-DF2": -1.6, "r²SCAN+rVV10": -1.94, "optB88-vdW": -1.84, "RPBE": 0.03}, {"member": "Mo(321)", "note": "In DFT 4 of its 6 starts didn't stay whole, and the lowest of those became Al(CH3)* + 2 CH3* + I*, so this minimum may be a high and short-lived one, whose energy is no guide to how strongly the face binds it.", "rev-vdW-DF2": -1.62, "r²SCAN+rVV10": -1.91, "optB88-vdW": -1.89, "RPBE": -0.08}, {"member": "γ-TiAl(110)", "rev-vdW-DF2": -0.1, "r²SCAN+rVV10": -0.06, "optB88-vdW": -0.44, "RPBE": 0.88}, {"member": "η₂-CuAl(001)", "rev-vdW-DF2": -0.71, "r²SCAN+rVV10": -0.78, "optB88-vdW": -1.06, "RPBE": 0.45}, {"member": "θ-CuAl₂(001)", "note": "In DFT 2 of its 5 starts didn't stay whole, and the lowest of those became Al(CH3)3* + I*, so this minimum may be a high and short-lived one, whose energy is no guide to how strongly the face binds it.", "rev-vdW-DF2": -0.46, "r²SCAN+rVV10": -0.43, "optB88-vdW": -0.8, "RPBE": 0.61}, {"member": "θ-CuAl₂(101)", "rev-vdW-DF2": -0.21, "r²SCAN+rVV10": -0.28, "optB88-vdW": -0.53, "RPBE": 0.9}], "agreement": {"margin": 0.05, "all methods but RPBE": {"on_each_member's_sign": {"agree": 12, "disagree": 0}, "on_each_pair's_order": {"agree": 56, "disagree": 3, "too_close_to_tell": 7}}, "all methods": {"on_each_member's_sign": {"agree": 1, "disagree": 10, "too_close_to_tell": 1}, "on_each_pair's_order": {"agree": 49, "disagree": 7, "too_close_to_tell": 10}}, "r²SCAN+rVV10 against rev-vdW-DF2": {"on_each_member's_sign": {"agree": 12, "disagree": 0}, "on_each_pair's_order": {"agree": 57, "disagree": 3, "too_close_to_tell": 6}, "mean_difference": -0.08, "mean_absolute_difference_as_percent_of_the_mean_size": 20.6, "mean_absolute_difference_in_changes_between_members_as_percent_of_their_mean_size": 30.1}, "optB88-vdW against rev-vdW-DF2": {"on_each_member's_sign": {"agree": 12, "disagree": 0}, "on_each_pair's_order": {"agree": 60, "disagree": 0, "too_close_to_tell": 6}, "mean_difference": -0.312, "mean_absolute_difference_as_percent_of_the_mean_size": 47.5, "mean_absolute_difference_in_changes_between_members_as_percent_of_their_mean_size": 7.1}, "RPBE against rev-vdW-DF2": {"on_each_member's_sign": {"agree": 1, "disagree": 10, "too_close_to_tell": 1}, "on_each_pair's_order": {"agree": 53, "disagree": 3, "too_close_to_tell": 10}, "mean_difference": 1.25, "mean_absolute_difference_as_percent_of_the_mean_size": 190.5, "mean_absolute_difference_in_changes_between_members_as_percent_of_their_mean_size": 45.8}}}]}